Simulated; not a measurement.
{"formula": "Sb2F7", "space_group": "P2_1/m", "property": "surface energy and band edges", "of": {"face": "(0 1 0)", "termination": "F, with Sb at 0.55 Å beneath it as cut"}, "method": {"name": "r²SCAN+rVV10 on a slab, with HSE06 for the band edges that are marked so", "program": "dft", "known_error": "In our tests on ten faces, ionisation energies were on average 0.4 eV off in HSE06 and 0.8 in r²SCAN, and up to 1.1 and 1.7 too low (MgO), and seven faces' affinities 0.3 and 0.4 eV off on average, and up to 0.9 and 1.2; the surface energy is untested."}, "notes": ["The band edges are the crystal's own, and leave out the face's states in the gap.", "Layers, chains or molecules can stay where the learned potential left them, with forces under the limit, so the outer atoms' moves are unsure.", "The cut parts a slightly buckled plane of atoms, and a face that ends in the whole plane can have very different values.", "The cut breaks 4.0 Sb–F (2.22 Å) bonds per nm², besides 4.0 Sb–F (2.76 Å) contacts, for the two new faces together.", "The slab is bare and stoichiometric. A learned potential (PET-OMat) chose its cut and starting positions, from which r²SCAN+rVV10 relaxed it, with its middle held. A reconstruction may have been missed.", "The values leave out spin–orbit coupling.", "The remaining notes are on the crystal's structure and ground state.", "The gap of a halide in r²SCAN+rVV10 is typically 25 to 35% too narrow, by our tests."], "values": {"surface_energy_J_per_m2": 0.31, "ionisation_energy_eV": 8.1, "electron_affinity_eV": 3.63, "ionisation_energy_hse06_eV": 8.64, "electron_affinity_hse06_eV": 3.29, "gap_at_face_eV": 4.3, "filled_surface_states_above_valence_top_eV": 0.17, "tensile_surface_stress_averaged_over_directions_N_per_m": 0.5, "outer_atoms_move_out_from_slab_middle_A": {"F": 0.03}}, "structure": {"cell": {"a": 4.664, "b": 10.726, "c": 10.687, "beta": 95.44}, "sites": [["Sb", "2e", 0.0788, 0.25, 0.4776], ["Sb", "2e", 0.6478, 0.25, 0.0795], ["Sb", "4f", 0.3055, 0.5608, 0.2274], ["F", "2e", 0.3424, 0.25, 0.624], ["F", "2e", 0.3667, 0.25, 0.935], ["F", "2e", 0.8087, 0.25, 0.3344], ["F", "2e", 0.8511, 0.25, 0.7868], ["F", "4f", 0.0905, 0.0091, 0.7829], ["F", "4f", 0.1367, 0.6246, 0.4476], ["F", "4f", 0.2434, 0.5803, 0.0414], ["F", "4f", 0.2955, 0.1241, 0.4062], ["F", "4f", 0.367, 0.129, 0.1512]], "relaxed_in": "r²SCAN+rVV10", "starting_structure": "a calculated one from the Materials Project", "slab": {"atoms": 72, "thickness_A": 21.5, "surface_cell": {"a": 4.66, "b": 10.69, "gamma": 95.4}}}, "ground_state": {"method": "r²SCAN+rVV10", "program": "dft", "energy_above_hull_meV_per_atom": 0, "magnetic_order": "none"}, "run_times": {"this_property": ["The learned potential PET-OMat, first guess at the structure, which DFT may not use (36 atoms): 20 s on 4 vCPUs (AMD EPYC).", "The learned potential PET-OMat, screening and relaxations of candidate slabs, 4 runs: from 2.4 min (at most 128 atoms, 1 face) to 22 min (at most 128 atoms, 12 faces) on 16 vCPUs (AMD EPYC), summing to 38 min.", "r²SCAN+rVV10 relaxation in a fixed cell, 8 runs (cell with vacuum): from 30 s (36 atoms, 8 k-points, 9 steps) to 2.4 min (108 atoms, 8 k-points, 11 steps) on 16 vCPUs (AMD EPYC), summing to 12 min.", "r²SCAN+rVV10 single point, 15 runs: from 10 s (36 atoms, 30 k-points) to 75 s (180 atoms, 4 k-points, cell with vacuum) on 16 vCPUs (AMD EPYC), summing to 7.1 min.", "r²SCAN+rVV10 single point with band energies, 5 runs: from 9 s (36 atoms, 20 k-points, bands at 1 k-point) to 3.1 min (180 atoms, 4 k-points, bands at 12 k-points, cell with vacuum) on 16 vCPUs (AMD EPYC), summing to 8.4 min.", "r²SCAN+rVV10 single point with band energies (36 atoms, 12 k-points, bands at 1 k-point): 10 s on 4 vCPUs (AMD EPYC).", "HSE06 single point (36 atoms, 12 k-points): 26 s on 16 vCPUs (AMD EPYC).", "HSE06 single point, 4 runs (cell with vacuum): from 40 s (36 atoms, 6 k-points) to 2.4 min (108 atoms, 2 k-points) on 16 vCPUs (AMD EPYC), summing to 6.2 min.", "Together these used 19 vCPU-hours.", "These runs were for 4 cuts of its faces together."]}}